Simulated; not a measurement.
{"series": "In_ad in monolayer WSe₂", "what_changes": "the biaxial strain", "about": "These values are gathered from the members' own records, and the series may have further members that aren't given here. A pair of members is compared in the methods that have both. The methods disagree on it if two put it in opposite orders, each by more than any stated margin, and it's otherwise too close to tell if one is within that margin. Signs are counted likewise. A percentage is null where the mean size is within the margin. Agreement between methods doesn't show that they're right.", "quantities": [{"quantity": "the neutral defect's formation energy, with every element from its own phase, in eV", "methods_and_checks": ["Plane-wave DFT, of single defects or pairs in free-standing monolayers, in cells of 72 to 252 sites at Γ, with no spin–orbit coupling. Each charge's lowest shape and spin was searched for, and charged cells are corrected to a lone defect. HSE06, r²SCAN+rVV10 and rev-vdW-DF2 are relaxed on their own lattices. The screened hybrid, whose exact exchange follows the sheet's screening, is a single point on HSE06's structure. X_Y is X on a site of Y, v a vacancy, ad an adatom and i an interstitial. The levels missed their lab check, by about 15% of the gap against 12 that were measured on substrates, and ordered those no better than chance. HSE06's type of doping was right in 24 of 26 cases. No formation energy was checked against a measurement."], "members": [{"member": "-2%", "HSE06": 1.76, "r²SCAN+rVV10": 1.71, "rev-vdW-DF2": 1.45}, {"member": "0%", "HSE06": 1.76, "r²SCAN+rVV10": 1.72, "rev-vdW-DF2": 1.46}, {"member": "+2%", "note": "A carrier spreads over the cell, so this value depends on the cell's size. In r²SCAN+rVV10 it moves by +0.26 eV from Γ to the zone's boundary.", "HSE06": 1.5, "r²SCAN+rVV10": 1.44, "rev-vdW-DF2": 1.31}, {"member": "+4%", "note": "A carrier spreads over the cell, so this value depends on the cell's size. In r²SCAN+rVV10 it moves by +0.28 eV from Γ to the zone's boundary.", "HSE06": 1.16, "r²SCAN+rVV10": 1.12, "rev-vdW-DF2": 1.01}], "agreement": {"margin": 0.1, "all methods": {"on_each_member's_sign": {"agree": 4, "disagree": 0}, "on_each_pair's_order": {"agree": 5, "disagree": 0, "too_close_to_tell": 1}}, "r²SCAN+rVV10 against HSE06": {"on_each_member's_sign": {"agree": 4, "disagree": 0}, "on_each_pair's_order": {"agree": 5, "disagree": 0, "too_close_to_tell": 1}, "mean_difference": -0.0475, "mean_absolute_difference_as_percent_of_the_mean_size": 3.1, "mean_absolute_difference_in_changes_between_members_as_percent_of_their_mean_size": 3.4}, "rev-vdW-DF2 against HSE06": {"on_each_member's_sign": {"agree": 4, "disagree": 0}, "on_each_pair's_order": {"agree": 5, "disagree": 0, "too_close_to_tell": 1}, "mean_difference": -0.237, "mean_absolute_difference_as_percent_of_the_mean_size": 15.4, "mean_absolute_difference_in_changes_between_members_as_percent_of_their_mean_size": 28.6}}}, {"quantity": "the (+1/0) level, in eV above the middle of each method's own gap", "methods_and_checks": ["Plane-wave DFT, of single defects or pairs in free-standing monolayers, in cells of 72 to 252 sites at Γ, with no spin–orbit coupling. Each charge's lowest shape and spin was searched for, and charged cells are corrected to a lone defect. HSE06, r²SCAN+rVV10 and rev-vdW-DF2 are relaxed on their own lattices. The screened hybrid, whose exact exchange follows the sheet's screening, is a single point on HSE06's structure. X_Y is X on a site of Y, v a vacancy, ad an adatom and i an interstitial. The levels missed their lab check, by about 15% of the gap against 12 that were measured on substrates, and ordered those no better than chance. HSE06's type of doping was right in 24 of 26 cases. No formation energy was checked against a measurement."], "members": [{"member": "-2%", "note": "HSE06's gap is 2.15 eV.", "HSE06": 0.34, "screened hybrid": 0.29, "r²SCAN+rVV10": 0.27, "rev-vdW-DF2": 0.17}, {"member": "0%", "note": "HSE06's gap is 2.08 eV.", "HSE06": 0.46, "screened hybrid": 0.42, "r²SCAN+rVV10": 0.39, "rev-vdW-DF2": 0.24}, {"member": "+2%", "note": "HSE06's gap is 1.79 eV. A carrier spreads over the cell, so this is a shallow, band-like level whose depth is mostly set by the cell's size, above all in the screened hybrid. In r²SCAN+rVV10 it moves by +0.26 eV from Γ to the zone's boundary.", "HSE06": 0.44, "screened hybrid": 0.42, "r²SCAN+rVV10": 0.34, "rev-vdW-DF2": 0.32}, {"member": "+4%", "note": "HSE06's gap is 1.49 eV. A carrier spreads over the cell, so this is a shallow, band-like level whose depth is mostly set by the cell's size, above all in the screened hybrid. In r²SCAN+rVV10 it moves by +0.28 eV from Γ to the zone's boundary.", "HSE06": 0.3, "screened hybrid": 0.28, "r²SCAN+rVV10": 0.17, "rev-vdW-DF2": 0.19}], "agreement": {"margin": 0.1, "all methods": {"on_each_member's_sign": {"agree": 4, "disagree": 0}, "on_each_pair's_order": {"agree": 1, "disagree": 0, "too_close_to_tell": 5}}, "screened hybrid against HSE06": {"on_each_member's_sign": {"agree": 4, "disagree": 0}, "on_each_pair's_order": {"agree": 3, "disagree": 0, "too_close_to_tell": 3}, "mean_difference": -0.0325, "mean_absolute_difference_as_percent_of_the_mean_size": 8.4, "mean_absolute_difference_in_changes_between_members_as_percent_of_their_mean_size": null}, "r²SCAN+rVV10 against HSE06": {"on_each_member's_sign": {"agree": 4, "disagree": 0}, "on_each_pair's_order": {"agree": 3, "disagree": 0, "too_close_to_tell": 3}, "mean_difference": -0.0925, "mean_absolute_difference_as_percent_of_the_mean_size": 24.0, "mean_absolute_difference_in_changes_between_members_as_percent_of_their_mean_size": null}, "rev-vdW-DF2 against HSE06": {"on_each_member's_sign": {"agree": 4, "disagree": 0}, "on_each_pair's_order": {"agree": 1, "disagree": 0, "too_close_to_tell": 5}, "mean_difference": -0.155, "mean_absolute_difference_as_percent_of_the_mean_size": 40.3, "mean_absolute_difference_in_changes_between_members_as_percent_of_their_mean_size": null}}}, {"quantity": "the (0/-1) level, in eV above the middle of each method's own gap", "methods_and_checks": ["Plane-wave DFT, of single defects or pairs in free-standing monolayers, in cells of 72 to 252 sites at Γ, with no spin–orbit coupling. Each charge's lowest shape and spin was searched for, and charged cells are corrected to a lone defect. HSE06, r²SCAN+rVV10 and rev-vdW-DF2 are relaxed on their own lattices. The screened hybrid, whose exact exchange follows the sheet's screening, is a single point on HSE06's structure. X_Y is X on a site of Y, v a vacancy, ad an adatom and i an interstitial. The levels missed their lab check, by about 15% of the gap against 12 that were measured on substrates, and ordered those no better than chance. HSE06's type of doping was right in 24 of 26 cases. No formation energy was checked against a measurement."], "members": [{"member": "-2%", "note": "HSE06's gap is 2.15 eV. At the charge -1, r²SCAN+rVV10 has another shape or spin than HSE06, and rev-vdW-DF2 starts from that.", "HSE06": 1.19, "screened hybrid": 1.15, "r²SCAN+rVV10": 1.07, "rev-vdW-DF2": 0.96}, {"member": "0%", "note": "HSE06's gap is 2.08 eV.", "HSE06": 1.26, "screened hybrid": 1.23, "r²SCAN+rVV10": 1.18, "rev-vdW-DF2": 1.04}, {"member": "+2%", "note": "No such level was found in or near the gap."}, {"member": "+4%", "note": "No such level was found in or near the gap."}], "agreement": {"margin": 0.1, "all methods": {"on_each_member's_sign": {"agree": 2, "disagree": 0}, "on_each_pair's_order": {"agree": 0, "disagree": 0, "too_close_to_tell": 1}}, "screened hybrid against HSE06": {"on_each_member's_sign": {"agree": 2, "disagree": 0}, "on_each_pair's_order": {"agree": 0, "disagree": 0, "too_close_to_tell": 1}, "mean_difference": -0.035, "mean_absolute_difference_as_percent_of_the_mean_size": 2.9, "mean_absolute_difference_in_changes_between_members_as_percent_of_their_mean_size": null}, "r²SCAN+rVV10 against HSE06": {"on_each_member's_sign": {"agree": 2, "disagree": 0}, "on_each_pair's_order": {"agree": 0, "disagree": 0, "too_close_to_tell": 1}, "mean_difference": -0.1, "mean_absolute_difference_as_percent_of_the_mean_size": 8.2, "mean_absolute_difference_in_changes_between_members_as_percent_of_their_mean_size": null}, "rev-vdW-DF2 against HSE06": {"on_each_member's_sign": {"agree": 2, "disagree": 0}, "on_each_pair's_order": {"agree": 0, "disagree": 0, "too_close_to_tell": 1}, "mean_difference": -0.225, "mean_absolute_difference_as_percent_of_the_mean_size": 18.4, "mean_absolute_difference_in_changes_between_members_as_percent_of_their_mean_size": null}}}]}